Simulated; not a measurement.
{"subject": "Diffusion of one Re adatom on bare Ge(100), with buckled dimers (p(2×2))", "series": ["Adatoms on bare Ge(100), with buckled dimers (p(2×2)), in which the adatom changes", "Re adatoms on bare faces of compounds and semiconductors, in which the substrate changes"], "substrate": "The cell has Ge₅₆H₁₆ and one adatom, in 11.31 × 11.31 Å at 90°, and is 25.2 Å high. The slab was cut from the bulk crystal, with 7 atomic layers and an H-capped back. The lowest 2 layers and their H are held. Its lattice constants are r²SCAN+rVV10's. The p(2×2) buckling stands in for the real face's closely related c(4×2). The clean slab was relaxed in each semilocal method, also from one random shake, after which it distorted by up to 0.13 Å in PBEsol (which lowers the cell by 0.02 eV). Each method keeps its own lowest structure, and the others' began from r²SCAN+rVV10's.", "method": {"r²SCAN+rVV10": "Plane-wave PAW in the DFT code, with a cutoff of 510 eV (the middle of a smooth one), 2 × 2 k-points shifted off Γ, Gaussian smearing of 0.01 eV extrapolated to zero, and a dipole correction. Spin is collinear, with a free moment. Each site and saddle is converged to 0.03 eV/Å on DFT's own forces, and each saddle's DFT curvature along its path is negative or nearly zero, unless a doubt says otherwise. Forces had an SCF tolerance of 1e-6 eV an atom, which is looser than the default. Each energy had the default, and the program's search for lower electronic states.", "rev-vdW-DF2": "Converged in the same way in the same cell, with a cutoff of 510 eV. Its points began at r²SCAN+rVV10's, and it had no search of its own for other sites or paths.", "PBEsol": "Converged in the same way in the same cell, with a cutoff of 510 eV. Its points began at r²SCAN+rVV10's, and it had no search of its own for other sites or paths.", "HSE06+D3(BJ)": "Single points on r²SCAN+rVV10's structures, at 510 eV, with the search for lower electronic states. D3 has its published weights, under which its coefficients can jump along a path, so the barriers are HSE06's without it. Only each route's highest saddle was repeated.", "search": "The learned potential PET-MAD-S v1.6.0, corrected to this case's 609 r²SCAN+rVV10 points, proposed the structures. From 19 unlike places it found 37 sites and traced 205 paths between sites. Exchange with the surface's atoms isn't covered. Every energy here is DFT's, but which sites a saddle joins, and the stability of each point in other directions, rest on that corrected potential. Routes that stop at a minimum beneath the surface weren't sought.", "left_out": "The energies have no zero-point or thermal part, and no spin–orbit coupling. The cell is neutral, and the surface has no defects but those named."}, "known_errors": ["Against 87 measured barriers on flat faces, mostly of metals, r²SCAN+rVV10's median error is 26% (0.08 eV), more often too high than too low, which misses our mark of 20%. Between cases that share an adatom or a substrate and differ by over 0.1 eV, it has the right order in 169 of 186 pairs, with a mean error of 47% of the mean difference. The measurements have errors too, and those of different laboratories sometimes differ severalfold. Only 9 of them aren't on metals (Ge(001), Si(001), TiO2(110), graphene), and there the median error is 31% (0.09 eV), or 26% in PBEsol.", "Against 26 measured adsorption energies of metal atoms, nearly all on metals, r²SCAN+rVV10's median error is 26% (0.53 eV; always guessing the measured median gives 15%), and it binds too strongly in 21. That misses our mark of 10%.", "A harder search from other starts, begun on another potential, was made for 19 random cases of this sort (4 slower ones, on the less symmetric faces above all, had not ended, and may do worse). It changed 1 of 18 barriers by over 0.03 eV (+0.12 eV), and 3 more had a value in only one of the searches. Rearranged structures are only met by chance, and it met one over 0.1 eV below the usual search's lowest in 4 of those cases. In one its lowest site was 0.1 eV (3%) lower.", "Thicker or wider slabs of this sort weren't tried with an adatom."], "meanings": "An adsorption energy is from the clean slab and the free atom, and is negative where the atom binds. A barrier for hopping is the highest saddle on the lowest route that was found from the adatom's lowest site to a copy of it, less that site's energy. A structure counts as rearranged, and not as a site, if an atom of the slab has left its place, or if the adatom lies over 2 Å below where it would touch the slab from above (by covalent radii).", "doubts": ["Some of these results are doubtful; see the notes after them."], "energies_eV": {"barrier for hopping, in the easiest direction": {"r²SCAN+rVV10": 1.274, "rev-vdW-DF2": 1.05, "HSE06": 1.39}, "barrier for hopping, in any other direction": {"r²SCAN+rVV10": 2.01, "HSE06": 1.869}, "adsorption energy": {"r²SCAN+rVV10": -5.125, "rev-vdW-DF2": -5.479, "HSE06+D3(BJ)": -4.529}, "adsorption energy in the rearranged structure": {"r²SCAN+rVV10": -6.307}}, "not_found": ["PBEsol lacks a value where a point relaxed away to another place.", "rev-vdW-DF2 lacks a value where a point relaxed away to another place."], "agreement_between_methods": ["The barrier for hopping spans 0.340 eV among these 3 methods, or 27% of their mean size.", "The adsorption energy spans 0.950 eV among these 3 methods, or 19% of their mean size.", "They agree on the sign of each energy that more than one of them gives."], "routes_in_r²SCAN+rVV10": {"barrier for hopping, in the easiest direction": "The route runs along the dimer rows. On the corrected potential the route has 18 moves, of 0.7, 0.6, 0.1, 0.2, 3.7, 0.2, 0.1, 0.6, 0.1, 0.1, 0.6, 0.1, 0.2, 3.7, 0.2, 0.1, 0.6 and 0.7 Å, and advances by (5.6, 5.6) Å. A move of under 0.3 Å is the surface's own rearrangement, such as a dimer's flip. At its highest saddle it is mostly the surface's atoms that move.", "barrier for hopping, in any other direction": "The route runs across the dimer rows. On the corrected potential the route has 26 moves, of 0.7, 0.6, 0.1, 0.2, 0.4, 1.2, 0.3, 0.0, 0.8, 0.1, 1.2, 0.1, 0.2, 0.1, 0.1, 1.4, 0.1, 0.8, 0.0, 0.3, 1.2, 0.4, 0.2, 0.1, 0.6 and 0.7 Å, and advances by (-5.7, 5.6) Å. A move of under 0.3 Å is the surface's own rearrangement, such as a dimer's flip."}, "sites_and_saddles_in_r²SCAN+rVV10": {"lowest site": {"nearest_neighbours_A": "1 Ge at 2.38, 1 Ge at 2.39, 2 Ge at 2.40, 1 Ge at 2.41", "height_over_the_clean_slab's_outermost_atom_A": -0.77, "most_displaced_atom_of_the_slab": "Ge, by 0.51 Å", "adatom's_Bader_charge_e": -0.24, "adatom's_Hirshfeld_moment_muB": 0.39, "cell's_moment_muB": 1.0, "highest_filled_and_lowest_empty_level_at_the_sampled_k_points_from_the_vacuum_eV": {"r²SCAN+rVV10": [-4.8, -4.43], "HSE06+D3(BJ)": [-4.83, -4.18]}, "atoms_around_the_adatom_A": "Re 0.00 0.00 0.00; Ge -0.74 -2.23 0.39; Ge 0.71 2.24 0.40; Ge -0.02 0.01 -2.40; Ge 1.89 -1.34 -0.64; Ge -1.88 1.35 -0.66; Ge 2.65 0.42 1.00; Ge -2.66 -0.40 0.99"}, "saddle of the hop in the easiest direction": {"energy_over_the_lowest_site_eV": 1.274, "nearest_neighbours_A": "1 Ge at 2.30, 1 Ge at 2.35, 1 Ge at 2.40, 1 Ge at 2.48", "height_over_the_clean_slab's_outermost_atom_A": 0.15, "most_displaced_atom_of_the_slab": "Ge, by 1.01 Å, with its neighbours 1 Re at 2.30 Å", "adatom's_Bader_charge_e": -0.14, "adatom's_Hirshfeld_moment_muB": 0.36, "cell's_moment_muB": 1.0, "highest_filled_and_lowest_empty_level_at_the_sampled_k_points_from_the_vacuum_eV": {"r²SCAN+rVV10": [-4.94, -4.72], "HSE06+D3(BJ)": [-5.01, -4.49]}, "adatom's_rough_share_of_the_motion_along_the_path": 0.1, "atoms_around_the_adatom_A": "Re 0.00 0.00 0.00; Ge -0.31 -2.28 0.17; Ge 1.07 -0.35 -2.07; Ge -2.22 0.53 -0.73; Ge 1.84 1.64 -0.31; Ge -1.34 2.56 -1.81; Ge 0.14 3.61 -0.09; Ge -0.12 1.19 -3.48; Ge -1.56 -3.27 -1.77"}, "saddle of the hop in another direction": {"energy_over_the_lowest_site_eV": 2.01, "nearest_neighbours_A": "1 Ge at 2.34, 1 Ge at 2.40, 1 Ge at 2.50", "height_over_the_clean_slab's_outermost_atom_A": 0.41, "most_displaced_atom_of_the_slab": "Ge, by 0.76 Å", "adatom's_Bader_charge_e": 0.08, "adatom's_Hirshfeld_moment_muB": 2.72, "cell's_moment_muB": 3.0, "highest_filled_and_lowest_empty_level_at_the_sampled_k_points_from_the_vacuum_eV": {"r²SCAN+rVV10": [-4.62, -4.24], "HSE06+D3(BJ)": [-4.69, -4.04]}, "adatom's_rough_share_of_the_motion_along_the_path": 0.88, "atoms_around_the_adatom_A": "Re 0.00 0.00 0.00; Ge -1.66 -1.54 -0.59; Ge 0.91 -0.38 -2.19; Ge 1.87 1.58 -0.50; Ge 0.00 3.02 -1.25; Ge -3.24 0.47 -0.26; Ge -2.12 2.04 -1.96; Ge -0.68 0.83 -3.60"}, "other site 1": {"energy_over_the_lowest_site_eV": 0.654, "nearest_neighbours_A": "1 Ge at 2.42, 1 Ge at 2.43, 1 Ge at 2.46, 1 Ge at 2.47, 2 Ge at 2.54", "height_over_the_clean_slab's_outermost_atom_A": -0.02, "most_displaced_atom_of_the_slab": "Ge, by 0.71 Å", "adatom's_Bader_charge_e": -0.04, "adatom's_Hirshfeld_moment_muB": 0.22, "cell's_moment_muB": 1.0, "highest_filled_and_lowest_empty_level_at_the_sampled_k_points_from_the_vacuum_eV": {"r²SCAN+rVV10": [-4.82, -4.51]}, "atoms_around_the_adatom_A": "Re 0.00 0.00 0.00; Ge -2.37 -0.50 -0.17; Ge 2.37 0.50 -0.16; Ge -0.26 -2.45 -0.13; Ge 0.26 2.45 -0.13; Ge 1.26 -1.18 -1.86; Ge -1.25 1.19 -1.86; Ge 0.00 0.00 -3.51"}, "rearranged structure": {"energy_over_the_lowest_site_eV": -1.182, "place": "beneath the surface", "nearest_neighbours_A": "1 Ge at 2.40, 1 Ge at 2.51, 1 Ge at 2.58, 1 Ge at 2.60, 1 Ge at 2.63, 1 Ge at 2.69, 1 Ge at 2.71, 1 Ge at 2.74, 1 Ge at 2.84", "height_over_the_clean_slab's_outermost_atom_A": -2.09, "most_displaced_atom_of_the_slab": "Ge, by 4.24 Å, with its neighbours 1 Ge at 2.56, 1 Ge at 2.59, 1 Ge at 2.65, 1 Re at 2.69 Å", "adatom's_Bader_charge_e": -0.18, "adatom's_Hirshfeld_moment_muB": 0.16, "cell's_moment_muB": 1.0, "highest_filled_and_lowest_empty_level_at_the_sampled_k_points_from_the_vacuum_eV": {"r²SCAN+rVV10": [-4.72, -4.41]}, "atoms_around_the_adatom_A": "Re 0.00 0.00 0.00; Ge 0.02 0.00 -2.40; Ge -1.76 -1.58 -0.83; Ge -0.42 2.50 0.50; Ge 1.80 1.79 -0.52; Ge 2.53 -0.37 0.61; Ge 0.78 -0.97 2.38; Ge 0.12 -2.65 0.53; Ge -1.07 0.92 2.35; Ge -2.76 0.11 0.66"}}, "clean_surface": {"band_edges_on_a_Γ_centred_2x2_mesh_from_the_vacuum_eV": {"r²SCAN+rVV10": [-4.95, -4.65], "HSE06+D3(BJ)": [-5.05, -4.41]}, "the_same_at_the_k_points_of_the_adatom's_runs,_which_can_miss_the_edges": {"r²SCAN+rVV10": [-5.0, -4.58], "HSE06+D3(BJ)": [-5.1, -4.34]}}, "free_atom": {"moment_muB": {"r²SCAN+rVV10": 5.0, "rev-vdW-DF2": 5.0, "PBEsol": 5.0, "HSE06+D3(BJ)": 5.0}}, "notes_on_the_results": {"doubts": ["The search in r²SCAN+rVV10 ended with a site or path that DFT hadn't converged and that might change a barrier.", "The search in r²SCAN+rVV10 stopped at its limit of paths or time, with rival routes untraced, so a barrier may be too high, and the direction that is called the easiest is only the easiest that was found.", "r²SCAN+rVV10 converged on a lower saddle than the one given, which the search's last paths don't include, so it may have missed a lower route.", "The search met a structure in which the atom has gone beneath the surface, or displaced or reacted with its atoms, and which is 1.18 eV lower in r²SCAN+rVV10. So any barriers are those of a metastable adatom, and the barrier to that structure, which wasn't calculated, may be lower.", "In r²SCAN+rVV10 a path between sites that is lower than the hop leads down into a rearranged structure, on the corrected potential. It wasn't counted as a hop, so the atom may well sink or react before it hops, and no rates are given.", "At the saddle of the hop in the easiest direction an atom far from the adatom has moved by 1.0 Å, so its energy probably depends on the cell's size.", "In r²SCAN+rVV10, rev-vdW-DF2, PBEsol and HSE06+D3(BJ) the spin differs between a site and its saddle. The barrier assumes that it changes freely, and a crossing of the two states elsewhere on the path could lie higher."]}, "run_times": ["r²SCAN+rVV10 relaxation of a clean slab (72 atoms): 146 s on 16 vCPUs (AMD EPYC).", "search for sites and paths on the learned potential PET-MAD-S v1.6.0 (73 atoms): 723 s on 8 vCPUs (Intel Xeon).", "r²SCAN+rVV10 single points that steer the search in the DFT code, 136 runs (73 atoms): 13 to 40 s each on one H100.", "search for sites and paths on the learned potential PET-MAD-S v1.6.0, corrected to the DFT points so far (73 atoms): 3,844 s on 8 vCPUs (AMD EPYC).", "search for sites and paths on the learned potential PET-MAD-S v1.6.0, corrected to the DFT points so far, 15 runs (73 atoms): 2,638 to 12,682 s each on 16 vCPUs (AMD EPYC, Intel Xeon).", "r²SCAN+rVV10 points that settle a minimum, and its search for lower states, in the DFT code, 11 runs (73 atoms): 42 to 125 s each on one H100.", "r²SCAN+rVV10 points that settle a saddle, and its search for lower states, in the DFT code, 32 runs (73 atoms): 42 to 235 s each on one H100.", "r²SCAN+rVV10 single point of a clean slab, with the search for lower states, in the DFT code (72 atoms): 133 s on 16 vCPUs (AMD EPYC).", "r²SCAN+rVV10 states of a free atom in the DFT code (1 atoms): 32 s on 8 vCPUs (AMD EPYC).", "r²SCAN+rVV10 single point of a clean slab, for its band edges, in the DFT code (72 atoms): 8 s on one H100.", "r²SCAN+rVV10 single points for the adatom's vibrations in the DFT code, 2 runs (73 atoms): 27 to 28 s each on one H100.", "rev-vdW-DF2 relaxation of a clean slab, 2 runs (72 atoms): 37 to 147 s each on 16 vCPUs (AMD EPYC).", "rev-vdW-DF2 single point of a clean slab, with the search for lower states, in the DFT code (72 atoms): 95 s on 16 vCPUs (AMD EPYC).", "rev-vdW-DF2 states of a free atom in the DFT code (1 atoms): 25 s on 8 vCPUs (AMD EPYC).", "rev-vdW-DF2 points that settle a saddle, and its search for lower states, in the DFT code, 4 runs (73 atoms): 37 to 219 s each on one H100.", "rev-vdW-DF2 points that settle a minimum, and its search for lower states, in the DFT code, 2 runs (73 atoms): 35 to 51 s each on one H100.", "PBEsol relaxation of a clean slab, 2 runs (72 atoms): 24 to 127 s each on 16 vCPUs (AMD EPYC).", "PBEsol single point of a clean slab, with the search for lower states, in the DFT code (72 atoms): 81 s on 16 vCPUs (AMD EPYC).", "PBEsol states of a free atom in the DFT code (1 atoms): 14 s on 8 vCPUs (AMD EPYC).", "PBEsol points that settle a saddle, and its search for lower states, in the DFT code, 4 runs (73 atoms): 37 to 119 s each on one H100.", "PBEsol points that settle a minimum, and its search for lower states, in the DFT code, 2 runs (73 atoms): 51 to 58 s each on one H100.", "HSE06+D3(BJ) single point of a clean slab, with the search for lower states, in the DFT code (72 atoms): 41 s on one H200.", "HSE06+D3(BJ) states of a free atom in the DFT code (1 atoms): 29 s on 8 vCPUs (AMD EPYC).", "HSE06+D3(BJ) single point of a clean slab, for its band edges, in the DFT code (72 atoms): 12 s on one H200.", "HSE06+D3(BJ) single points, with the search for lower states, in the DFT code (73 atoms): 162 s on one H100."]}